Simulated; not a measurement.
{"formula": "LaMn2As2", "space_group": "I4/mmm", "property": "orbital make-up of the electronic states", "method": {"name": "r²SCAN, with Löwdin's projections of the states", "program": "our DFT code", "known_error": "In our tests on 61 crystals, our DFT code and VASP agreed within 0.05 eV on a centre and 1 point on a share nine times in ten, but another choice of orbitals often changes a share by 10 to 60% of itself, and typically moves a centre by 0.1 eV, or by 0.3 for an early metal's d and 0.7 for a metal's p."}, "notes": ["Our DFT code projects the states on free atoms' orbitals, made orthogonal by Löwdin's method, and our own script averages over energy, so counts and shares are approximate.", "A shell's centre is the mean energy of the middle 80% of its filled states, over all its element's atoms, and its marks are the means around their 10% and 90% points. Its count includes its share of the bonds, so a formally empty shell has one too.", "Energies are from the Fermi level, and states are counted down to −12 eV, or −17 for La 5d, As 4s and As 4p. A shell may have gaps between its marks, so its centre is a mean and needn't be a level. Weight in a distant band can pull a mark far out, and the centre too.", "Densities of states are of both spins, and are converged to about 5%, except beside narrow peaks and in dips. Those at the Fermi level are averaged over about 0.1 eV, so beside a steep edge they take in its tail.", "The rest of the states lies in shells that aren't named, such as most elements' outer s, or in no orbital, as between the atoms. Most metals' empty p shells aren't projected on, so their neighbours' counts and shares take in part of that weight.", "The d shell of La is wide enough to take in part of the neighbours' states, so its weight in the filled states and at the Fermi level can be too high.", "The f shell of La is empty in the free atom, so its count is mixed in from other states, and its weight in the filled states and at the Fermi level depends much on the projection.", "The remaining notes are on the crystal's structure and ground state.", "r²SCAN can give a metal moments that are too large, or that the real one lacks, and can choose the wrong order.", "r²SCAN's large moments on Mn made several metals' volumes over 5% too large in our tests."], "structure": {"cell": {"a": 3.995, "c": 12.84}, "sites": [["La", "2a", 0, 0, 0], ["Mn", "4d", 0, 0.5, 0.25], ["As", "4e", 0, 0, 0.371]], "relaxed_in": "r²SCAN", "starting_structure": "a calculated one from the Alexandria database"}, "values": {"filled_shells": {"La 5d": {"electrons_per_atom": 2.1, "centre_eV": null, "lower_mark_eV": null, "upper_mark_eV": -0.3}, "La 4f": {"electrons_per_atom": 0.2, "centre_eV": -2.27, "lower_mark_eV": -5.4, "upper_mark_eV": -0.6}, "Mn 3d": {"electrons_per_atom": 5.6, "centre_eV": -3.62, "lower_mark_eV": -5.0, "upper_mark_eV": -1.6}, "As 4s": {"electrons_per_atom": 1.6, "centre_eV": -11.77, "lower_mark_eV": -12.3, "upper_mark_eV": -8.4}, "As 4p": {"electrons_per_atom": 4.0, "centre_eV": -3.73, "lower_mark_eV": -5.6, "upper_mark_eV": -1.5}}, "states_at_the_fermi_level_per_eV_per_atom": 0.41, "mean_states_per_eV_per_atom_in_ranges_from_the_fermi_level": {"−1.5 to 0 eV": 0.37, "−0.3 to 0 eV": 0.27, "0 to 0.3 eV": 0.52, "0 to 1.5 eV": 1.17}, "shares_at_the_fermi_level_percent": {"Mn 3d": 47, "La 5d": 36, "As 4p": 4, "La 4f": 3, "the rest": 10}, "states_at_the_fermi_level_per_eV_per_atom_of_its_element": {"La 5d": 0.73, "La 4f": 0.054, "Mn 3d": 0.48, "As 4s": 0.003, "As 4p": 0.04}}, "ground_state": {"method": "r²SCAN", "program": "our DFT code", "energy_above_hull_meV_per_atom": 52, "magnetic_order": "antiferromagnetic"}, "notes_on_the_results": {"notes": ["Part of La 5d lies far down, among the s bands, which pull its lower mark down to −8.8 eV, and can pull its centre too, which comes out at −2.83 eV, so neither is given as a value.", "Within 1.5 eV of the Fermi level the density of states, per eV and atom and averaged over about 0.1 eV, is highest (2.63) at the upper end of that range. Within 1.5 eV of the Fermi level it is lowest (0.22) at −0.70 eV.", "The remaining notes are on the crystal's structure and ground state.", "The crystal lies 52 meV per atom above another structure of this formula, one from our own calculations in space group P-3m1."]}, "run_times": {"this_property": ["Our DFT code, r²SCAN single point with density of states (10 atoms, 243 k-points, 1,445-point k-mesh for the density of states, spin-polarised): 21 s on 16 vCPUs (AMD EPYC)."]}}